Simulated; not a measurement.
{"material": "amorphous HfAl₂O₅", "defect": "Co in place of Hf", "method": "These results are calculated by density functional theory, in the hybrid HSE06 unless a key names another functional. The film is modelled by 6 periodic cells, with no surface, which were chosen from 8 for a low energy and a wide gap. First the learned potential PET-MAD-S 1.6 quenched them from the melt at about 70 K/ps, with springs to keep hot anions from pairing. r²SCAN then aged each by keeping whichever of over 100 local disturbances lowered it, and r²SCAN+rVV10 relaxed it to zero stress. Plain r²SCAN then relaxed its atoms once more. Each site is a random Hf atom of a cell. The film only relaxes about the defect, and isn't melted or annealed with it, so an impurity that was there during growth may be bonded otherwise. Our plane-wave PAW DFT code relaxed each charge at fixed volume and spin, first in r²SCAN (500 eV) from distorted starts and from the neighbouring charges' structures, and then in HSE06 (450 eV) from the best of those, at the k-point (¼, ¼, ¼), with Γ too for the band edges. Spin–orbit coupling and zero-point motion are left out. Charged cells have Kumagai and Oba's correction, and vertical levels that of Gake et al., both in our own code, with the film's dielectric constants from perturbation theory in r²SCAN, at Γ in one to three of its cells.", "known_error": "In our tests, mostly on vacancies, H and main-group guests in oxides and nitrides, a site's thermodynamic level in HSE06 moved by 0.05 eV in VASP at the same structures (root mean square), by 0.2 in a cell four times as large, and by 0.2 with 60% more starts, which moved a mean of six sites by 0.1. Most hardly moved, and a few by 1 eV or more. Those starts moved HSE06's vertical levels by 0.4 eV, and formation energies in both HSE06 and r²SCAN by 0.2, apart from two sites in Si₃N₄. Where we compared them, HSE06's gaps of such cells lay from about 1.5 eV under measured ones (SiO₂ and AlN) to about 1 over (Nb₂O₅), so whether a level near an edge is in a real film's gap isn't settled.", "check_against_measurements": "In HSE06, eleven vertical levels in amorphous oxides were 0.9 eV from measured absorption, photoemission and detrapping energies (root mean square), which misses our bar of 0.6, though an absorption also has the attraction that these leave out. The error in a change was 1.2 eV, against 2.1 for predicting none. HSE06's thermodynamic levels in two silicate glasses failed against redox potentials in melts: under 80% of pairs were in order, and changes were worse than predicting none. A melt compensates each charge and these cells don't, and the errors follow the defect's charge, by about 1 eV for each unit.", "definitions": "A level is the Fermi level at which two relaxed charges are equal in energy, whatever barrier lies between them. A vertical level keeps the atoms of its first charge, and has no attraction between electron and hole. Each method's edges are its own highest filled and lowest empty levels of the same cell with nothing added. They can be tail states, and they and the film's own traps can lie on the miscoordinated atoms that a fast quench leaves. U is the level at which a charge gains an electron less that at which it loses one. It is given only at sites where every carrier is on or beside the defect, and the spin on the Co changes in both steps with no bond between anions made or broken, so its mean needn't be the difference of the mean levels. A carrier counts as spread if under about half of it lies in a sphere of 15 atoms' volume. So small a cell can't hold a shallow, hydrogen-like state. A state with no unpaired electron is spin-restricted. Each method has its own state of each charge, which is the lowest that it found, except that one with a spread carrier has to be 0.7 eV lower to count, and one with a carrier trapped elsewhere 0.5 eV. Charges that weren't tried can be lower, as the film itself can trap further carriers. A bond is any contact within 0.45 Å of the covalent radii's sum that no third atom bridges at over 80°. Formation energies have the Fermi level at the method's own valence edge, and exchange atoms with fcc Co and hcp Hf. They leave out what the glass itself gained, where undoing the defect shows a gain. If the Co held all the change, its formal valence would be the charge plus 4.", "charges_tried": ["+1", "0", "−1", "−2", "−3"], "sites": 6, "levels": [{"charges": "+1/0", "above_valence_edge_in_hse06_ev": {"mean": 1.05, "standard_deviation": 0.38, "sites": 6}, "below_conduction_edge_in_hse06_ev": {"mean": 4.68, "standard_deviation": 0.43, "sites": 6}, "above_valence_edge_by_site_in_hse06_ev": [0.99, 1.41, 0.56, 1.57, 0.91, 0.85], "above_valence_edge_where_all_carriers_are_on_or_beside_the_defect_in_hse06_ev": {"mean": 0.56, "sites": 1}, "above_valence_edge_in_r2scan_ev": {"mean": 0.37, "standard_deviation": 0.24, "sites": 6}, "notes_on_hse06": ["At 3 of the 6 sites a carrier lies mainly on the film's atoms beyond the defect's first neighbours at charge +1, in a trap that the film has anyway or that the defect made.", "At 1 of the 6 sites a carrier lies mainly on the film's atoms beyond the defect's first neighbours at charge +1 and 0, in a trap that the film has anyway or that the defect made.", "At 1 of the 6 sites a carrier lies mainly on the film's atoms beyond the defect's first neighbours at charge 0, in a trap that the film has anyway or that the defect made."]}, {"charges": "0/−1", "above_valence_edge_in_hse06_ev": {"mean": 1.03, "standard_deviation": 0.25, "sites": 6}, "below_conduction_edge_in_hse06_ev": {"mean": 4.71, "standard_deviation": 0.24, "sites": 6}, "above_valence_edge_by_site_in_hse06_ev": [1.29, 1.28, 0.75, 1.16, 0.74, 0.94], "above_valence_edge_where_all_carriers_are_on_or_beside_the_defect_in_hse06_ev": {"mean": 0.93, "standard_deviation": 0.25, "sites": 4}, "above_valence_edge_in_r2scan_ev": {"mean": 0.69, "standard_deviation": 0.22, "sites": 6}, "notes_on_hse06": ["At 3 of the 6 sites the spin changes on the atoms beside the Co, and hardly on the Co itself.", "At 2 of the 6 sites a carrier lies mainly on the film's atoms beyond the defect's first neighbours at charge 0, in a trap that the film has anyway or that the defect made."]}, {"charges": "−1/−2", "above_valence_edge_in_hse06_ev": {"mean": 2.42, "standard_deviation": 0.27, "sites": 6}, "below_conduction_edge_in_hse06_ev": {"mean": 3.31, "standard_deviation": 0.32, "sites": 6}, "above_valence_edge_by_site_in_hse06_ev": [2.2, 2.93, 2.21, 2.48, 2.32, 2.39], "above_valence_edge_in_r2scan_ev": {"mean": 2.02, "standard_deviation": 0.27, "sites": 6}}, {"charges": "−2/−3", "above_valence_edge_in_hse06_ev": {"mean": 5.67, "standard_deviation": 0.2, "sites": 6}, "below_conduction_edge_in_hse06_ev": {"mean": 0.06, "standard_deviation": 0.35, "sites": 6}, "above_valence_edge_by_site_in_hse06_ev": [5.3, 5.63, 5.7, 5.79, 5.9, 5.69], "above_valence_edge_in_r2scan_ev": {"mean": 4.41, "standard_deviation": 0.21, "sites": 6}, "notes_on_hse06": ["At 3 of the 6 sites it lies above the conduction edge, so charge −3 is at best metastable."]}, {"charges": "+1/−1", "above_valence_edge_in_hse06_ev": {"mean": 1.04, "standard_deviation": 0.29, "sites": 6}, "below_conduction_edge_in_hse06_ev": {"mean": 4.69, "standard_deviation": 0.32, "sites": 6}, "above_valence_edge_by_site_in_hse06_ev": [1.14, 1.34, 0.65, 1.36, 0.83, 0.9], "above_valence_edge_where_all_carriers_are_on_or_beside_the_defect_in_hse06_ev": {"mean": 1.01, "standard_deviation": 0.5, "sites": 2}, "above_valence_edge_in_r2scan_ev": {"mean": 0.53, "standard_deviation": 0.2, "sites": 6}, "notes_on_hse06": ["At 4 of the 6 sites a carrier lies mainly on the film's atoms beyond the defect's first neighbours at charge +1, in a trap that the film has anyway or that the defect made."]}], "vertical_levels": [{"from_charge": "+1", "to_charge": "0", "above_valence_edge_in_hse06_ev": {"mean": 2.55, "standard_deviation": 0.69, "sites": 2}, "below_conduction_edge_in_hse06_ev": {"mean": 3.08, "standard_deviation": 0.83, "sites": 2}, "above_valence_edge_by_site_in_hse06_ev": [null, null, 2.06, 3.04, null, null], "notes_on_hse06": ["At 4 of the 6 sites there is no value, as a carrier lay away from the defect, the orbital nearest the gap wasn't the defect's, the changed state wasn't found on it, or a calculation failed. The mean leaves such sites out."]}, {"from_charge": "0", "to_charge": "−1", "above_valence_edge_in_hse06_ev": {"mean": 2.51, "standard_deviation": 0.28, "sites": 4}, "below_conduction_edge_in_hse06_ev": {"mean": 3.21, "standard_deviation": 0.21, "sites": 4}, "above_valence_edge_by_site_in_hse06_ev": [null, 2.87, 2.21, null, 2.57, 2.37], "notes_on_hse06": ["At 2 of the 6 sites there is no value, as a carrier lay away from the defect, the orbital nearest the gap wasn't the defect's, the changed state wasn't found on it, or a calculation failed. The mean leaves such sites out."]}, {"from_charge": "−1", "to_charge": "0", "above_valence_edge_in_hse06_ev": {"mean": 0.01, "sites": 1}, "below_conduction_edge_in_hse06_ev": {"mean": 5.52, "sites": 1}, "above_valence_edge_by_site_in_hse06_ev": [null, null, null, 0.01, null, null], "notes_on_hse06": ["At 5 of the 6 sites there is no value, as a carrier lay away from the defect, the orbital nearest the gap wasn't the defect's, the changed state wasn't found on it, or a calculation failed. The mean leaves such sites out."]}, {"from_charge": "−1", "to_charge": "−2", "above_valence_edge_in_hse06_ev": {"mean": 3.63, "standard_deviation": 0.32, "sites": 6}, "below_conduction_edge_in_hse06_ev": {"mean": 2.1, "standard_deviation": 0.38, "sites": 6}, "above_valence_edge_by_site_in_hse06_ev": [3.28, 4.11, 3.3, 3.58, 3.79, 3.74]}, {"from_charge": "−2", "to_charge": "−1", "above_valence_edge_in_hse06_ev": {"mean": 1.21, "standard_deviation": 0.19, "sites": 6}, "below_conduction_edge_in_hse06_ev": {"mean": 4.52, "standard_deviation": 0.29, "sites": 6}, "above_valence_edge_by_site_in_hse06_ev": [1.04, 1.46, 1.15, 1.42, 1.02, 1.16]}, {"from_charge": "−2", "to_charge": "−3", "above_valence_edge_in_hse06_ev": {"mean": 6.75, "sites": 1}, "below_conduction_edge_in_hse06_ev": {"mean": -0.77, "sites": 1}, "above_valence_edge_by_site_in_hse06_ev": [6.75, null, null, null, null, null], "notes_on_hse06": ["At 1 of the 6 sites it lies within the conduction band.", "At 5 of the 6 sites there is no value, as a carrier lay away from the defect, the orbital nearest the gap wasn't the defect's, the changed state wasn't found on it, or a calculation failed. The mean leaves such sites out."]}, {"from_charge": "−3", "to_charge": "−2", "above_valence_edge_in_hse06_ev": {"mean": 3.99, "standard_deviation": 0.36, "sites": 6}, "below_conduction_edge_in_hse06_ev": {"mean": 1.74, "standard_deviation": 0.37, "sites": 6}, "above_valence_edge_by_site_in_hse06_ev": [3.59, 4.26, 4.41, 3.66, 4.26, 3.79]}], "u_by_charge_in_hse06_ev": {"−1": {"mean": 1.45, "sites": 1}, "−2": {"mean": 3.24, "standard_deviation": 0.32, "sites": 6}}, "states_in_hse06": [{"charge": "+1", "sites_by_where_its_carriers_lie": {"some trapped elsewhere in the film": 4, "on or beside the defect": 2}, "sites_where_it_is_the_lowest_of_the_charges_tried_somewhere_in_the_gap": 6, "sites_by_unpaired_electrons": {"2": 4, "4": 2}, "sites_by_element_with_most_spin": {"Co": 6}, "sites_with_a_new_bond_between_anions": {"O–O": 1}, "the_guests_spin_and_bonds_are_of": "the 2 of these sites with no carrier elsewhere", "spin_on_the_added_Co_where_the_state_has_unpaired_electrons": {"mean": 2.05, "standard_deviation": 1.6, "sites": 2}, "bonds_of_the_added_Co": {"O": {"mean_number": 6.0, "mean_length_angstrom": 1.95}}, "formation_energy_in_r2scan_ev": {"mean": 9.16, "standard_deviation": 0.5, "sites": 6}}, {"charge": "0", "sites_by_where_its_carriers_lie": {"on or beside the defect": 4, "some trapped elsewhere in the film": 2}, "sites_where_it_is_the_lowest_of_the_charges_tried_somewhere_in_the_gap": 3, "sites_by_unpaired_electrons": {"5": 5, "3": 1}, "sites_by_element_with_most_spin": {"Co": 6}, "the_guests_spin_and_bonds_are_of": "the 4 of these sites with no carrier elsewhere", "spin_on_the_added_Co_where_the_state_has_unpaired_electrons": {"mean": 3.03, "standard_deviation": 0.32, "sites": 4}, "bonds_of_the_added_Co": {"O": {"mean_number": 5.0, "mean_length_angstrom": 1.97}}, "formation_energy_in_r2scan_ev": {"mean": 9.53, "standard_deviation": 0.34, "sites": 6}}, {"charge": "−1", "sites_by_where_its_carriers_lie": {"on or beside the defect": 6}, "sites_where_it_is_the_lowest_of_the_charges_tried_somewhere_in_the_gap": 6, "sites_by_unpaired_electrons": {"4": 6}, "sites_by_element_with_most_spin": {"Co": 6}, "spin_on_the_added_Co_where_the_state_has_unpaired_electrons": {"mean": 3.19, "standard_deviation": 0.01, "sites": 6}, "bonds_of_the_added_Co": {"O": {"mean_number": 5.0, "mean_length_angstrom": 2.01}}, "formation_energy_in_r2scan_ev": {"mean": 10.22, "standard_deviation": 0.22, "sites": 6}}, {"charge": "−2", "sites_by_where_its_carriers_lie": {"on or beside the defect": 6}, "sites_where_it_is_the_lowest_of_the_charges_tried_somewhere_in_the_gap": 6, "sites_by_unpaired_electrons": {"3": 6}, "sites_by_element_with_most_spin": {"Co": 6}, "spin_on_the_added_Co_where_the_state_has_unpaired_electrons": {"mean": 2.74, "standard_deviation": 0.01, "sites": 6}, "bonds_of_the_added_Co": {"O": {"mean_number": 5.3, "mean_length_angstrom": 2.13}}, "formation_energy_in_r2scan_ev": {"mean": 12.23, "standard_deviation": 0.38, "sites": 6}}, {"charge": "−3", "sites_by_where_its_carriers_lie": {"on or beside the defect": 6}, "sites_where_it_is_the_lowest_of_the_charges_tried_somewhere_in_the_gap": 3, "sites_by_unpaired_electrons": {"2": 5, "0": 1}, "sites_by_element_with_most_spin": {"Co": 5}, "spin_on_the_added_Co_where_the_state_has_unpaired_electrons": {"mean": 2.03, "standard_deviation": 0.06, "sites": 5}, "bonds_of_the_added_Co": {"O": {"mean_number": 4.0, "mean_length_angstrom": 2.08}, "Hf": {"mean_number": 0.2, "mean_length_angstrom": 2.51}}, "formation_energy_in_r2scan_ev": {"mean": 16.65, "standard_deviation": 0.5, "sites": 6}}], "film": {"cells": 6, "atoms_in_a_cell": {"Al": 28, "Hf": 14, "O": 70}, "atoms_of_all_its_cells_by_number_of_bonds_in_r2scan": {"Al": {"4": 67, "5": 84, "6": 17}, "Hf": {"5": 4, "6": 35, "7": 39, "8": 6}, "O": {"2": 12, "3": 315, "4": 93}}, "density_in_r2scan_rvv10_g_per_cm3": 5.79, "static_dielectric_constant_in_r2scan": 13.41, "electronic_dielectric_constant_in_r2scan": 3.41, "gap_in_hse06_ev": 5.73, "gap_in_r2scan_ev": 4.59, "cells_found_to_trap_one_hole_stably_with_nothing_added_in_hse06": "6 of 6", "level_of_that_hole_above_valence_edge_in_hse06_ev": {"mean": 0.83, "standard_deviation": 0.22, "sites": 6}, "cells_found_to_trap_one_electron_stably_with_nothing_added_in_hse06": "6 of 6", "level_of_that_electron_above_valence_edge_in_hse06_ev": {"mean": 5.22, "standard_deviation": 0.3, "sites": 6}}, "run_times": ["a batch of r²SCAN relaxations in our DFT code, 168 runs (112 atoms): 14 to 1,288 s each on 16 vCPUs (AMD EPYC, Intel Xeon).", "a batch of r²SCAN single points in our DFT code, 6 runs (112 atoms): 10 to 14 s each on 16 vCPUs (AMD EPYC).", "a batch of HSE06 relaxations in our DFT code, 57 runs (112 atoms): 89 to 5,979 s each on 16 vCPUs (AMD EPYC, Intel Xeon).", "a batch of HSE06 single points in our DFT code, 12 runs (112 atoms): 27 to 1,632 s each on 16 vCPUs (AMD EPYC)."]}